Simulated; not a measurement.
{"material": "amorphous Si₄O₅N₂", "defect": "Hf in place of Si", "method": "These results are calculated by density functional theory, in the hybrid HSE06 unless a key names another functional. The film is modelled by 6 periodic cells, with no surface, which were chosen from 32 for a low energy, a wide gap and few dangling bonds. First learned NEP potentials quenched them from the melt at about 4 K/ps and a chosen density, with springs against gas molecules, and the learned PET-MAD-S 1.6 annealed those. r²SCAN then aged each by keeping whichever of over 100 local disturbances lowered it, and r²SCAN+rVV10 relaxed it to zero stress. Plain r²SCAN then relaxed its atoms once more. Each site is a random Si atom of a cell. The film only relaxes about the defect, and isn't melted or annealed with it, so an impurity that was there during growth may be bonded otherwise. Our plane-wave PAW DFT code relaxed each charge at fixed volume and spin, first in r²SCAN (500 eV) from distorted starts and from the neighbouring charges' structures, and then in HSE06 (450 eV) from the best of those, at the k-point (¼, ¼, ¼), with Γ too for the band edges. Spin–orbit coupling and zero-point motion are left out. Charged cells have Kumagai and Oba's correction, and vertical levels that of Gake et al., both in our own code, with the film's dielectric constants from perturbation theory in r²SCAN, at Γ in one to three of its cells.", "known_error": "In our tests, mostly on vacancies, H and main-group guests in oxides and nitrides, a site's thermodynamic level in HSE06 moved by 0.05 eV in VASP at the same structures (root mean square), by 0.2 in a cell four times as large, and by 0.2 with 60% more starts, which moved a mean of six sites by 0.1. Most hardly moved, and a few by 1 eV or more. Those starts moved HSE06's vertical levels by 0.4 eV, and formation energies in both HSE06 and r²SCAN by 0.2, apart from two sites in Si₃N₄. Where we compared them, HSE06's gaps of such cells lay from about 1.5 eV under measured ones (SiO₂ and AlN) to about 1 over (Nb₂O₅), so whether a level near an edge is in a real film's gap isn't settled.", "check_against_measurements": "We found no measured level of an identified defect in an amorphous nitride. In HSE06, eleven vertical levels in amorphous oxides were 0.9 eV from measured absorption, photoemission and detrapping energies (root mean square), which misses our bar of 0.6, though an absorption also has the attraction that these leave out. The error in a change was 1.2 eV, against 2.1 for predicting none. HSE06's thermodynamic levels in two silicate glasses failed against redox potentials in melts: under 80% of pairs were in order, and changes were worse than predicting none. A melt compensates each charge and these cells don't, and the errors follow the defect's charge, by about 1 eV for each unit.", "warnings": ["Some of these results are doubtful; see the notes after them."], "definitions": "A level is the Fermi level at which two relaxed charges are equal in energy, whatever barrier lies between them. A vertical level keeps the atoms of its first charge, and has no attraction between electron and hole. Each method's edges are its own highest filled and lowest empty levels of the same cell with nothing added. They can be tail states, and they and the film's own traps can lie on the miscoordinated atoms that a fast quench leaves. U is the level at which a charge gains an electron less that at which it loses one. It is given only at sites where every carrier is on or beside the defect, and the spin on the Hf changes in both steps with no bond between anions made or broken, so its mean needn't be the difference of the mean levels. A carrier counts as spread if under about half of it lies in a sphere of 15 atoms' volume. So small a cell can't hold a shallow, hydrogen-like state. A state with no unpaired electron is spin-restricted. Each method has its own state of each charge, which is the lowest that it found, except that one with a spread carrier has to be 0.7 eV lower to count, and one with a carrier trapped elsewhere 0.5 eV. Charges that weren't tried can be lower, as the film itself can trap further carriers. A bond is any contact within 0.45 Å of the covalent radii's sum that no third atom bridges at over 80°. Formation energies have the Fermi level at the method's own valence edge, and exchange atoms with hcp Hf and Si. They leave out what the glass itself gained, where undoing the defect shows a gain. If the Hf held all the change, its formal valence would be the charge plus 4. An atom's spin or share is that in its Voronoi cell.", "charges_tried": ["+1", "0", "−1"], "site": "4 of 6", "place_angstrom": [0.3, 2.05, 4.48], "bonds_of_the_Si_that_was_there_in_r2scan": "O at 1.62, O at 1.65, N at 1.73, N at 1.78 Å", "the_host_cells_atoms_by_number_of_bonds_in_r2scan": {"N": {"3": 20}, "O": {"2": 50}, "Si": {"4": 40}}, "structure_before_relaxing_made_from_the_r2scan_host": {"lattice_angstrom": [[11.634, 0.081, 0.13], [0.072, 10.887, 0.218], [0.131, 0.229, 11.407]], "positions_angstrom": {"N1": [5.5, 7.4, 11.11], "N2": [5.78, 10.94, 4.86], "N3": [0.69, 7.97, 0.64], "N4": [2.12, 9.98, 9.23], "N5": [9.8, 7.62, 12.07], "N6": [10.91, 5.09, 2.33], "N7": [3.94, 0.5, 9.6], "N8": [4.57, 8.75, 9.26], "N9": [9.28, 4.69, 0.34], "N10": [4.95, 4.87, 10.03], "N11": [6.13, 4.45, 7.3], "N12": [11.59, 7.49, 3.46], "N13": [0.51, 0.34, 4.69], "N14": [11.84, 6.14, 11.01], "N15": [1.89, 5.86, 1.93], "N16": [-0.2, 3.01, 0.3], "N17": [7.74, 4.02, 9.64], "N18": [2.92, 6.78, 10.64], "N19": [6.68, 0.52, 10.71], "N20": [10.61, 3.16, 5.19], "O21": [3.92, 6.02, 3.93], "O22": [7.98, 4.08, 4.97], "O23": [8.92, 4.46, 7.3], "O24": [6.73, 4.95, 0.52], "O25": [9.63, 2.28, 8.35], "O26": [8.79, 9.92, 0.2], "O27": [10.57, 6.12, 5.68], "O28": [1.85, 9.17, 4.85], "O29": [2.54, 2.8, 7.56], "O30": [9.46, 2.97, 2.76], "O31": [3.2, 11.35, 3.69], "O32": [6.92, 0.56, 2.13], "O33": [2.06, 4.56, 9.42], "O34": [8.93, 7.74, 4.4], "O35": [6.54, 7.03, 8.44], "O36": [5.43, 2.13, 3.46], "O37": [8.08, 1.61, 4.38], "O38": [3.67, 5.8, 7.96], "O39": [4.35, 5.2, 1.32], "O40": [0.36, 2.37, 2.86], "O41": [11.3, 8.68, 9.73], "O42": [5.16, 6.63, 6.15], "O43": [5.59, 2.44, 9.02], "O44": [0.9, 9.08, 7.18], "O45": [1.57, 0.88, 11.17], "O46": [10.46, 4.46, 9.43], "O47": [3.73, 4.32, 5.83], "O48": [0.88, 5.04, 4.41], "O49": [5.04, 1.81, 0.3], "O50": [1.63, 2.74, 5.1], "O51": [3.3, 9.46, 11.58], "O52": [7.85, 8.63, 2.26], "O53": [4.09, 7.69, 2.33], "O54": [0.49, 4.34, 7.08], "O55": [3.92, 1.74, 5.64], "O56": [10.64, 1.11, 10.55], "O57": [4.25, 10.2, 7.05], "O58": [8.82, 10.91, 9.17], "O59": [4.41, 8.71, 4.84], "O60": [7.68, 6.39, 6.2], "O61": [1.29, 9.88, 2.48], "O62": [11.31, 11.01, 8.44], "O63": [7.36, 8.97, 9.81], "O64": [6.49, 8.84, 6.5], "O65": [10.79, 8.93, 5.56], "O66": [0.68, 2.49, 9.22], "O67": [7.64, 2.49, 0.63], "O68": [10.43, 9.51, 2.14], "O69": [8.31, 6.04, 2.57], "O70": [6.32, 7.25, 3.83], "Si71": [7.95, 4.17, 11.35], "Si72": [6.58, 1.28, 0.72], "Si73": [6.5, 7.27, 6.83], "Si74": [11.42, 4.7, 5.72], "Si75": [4.72, 7.48, 3.86], "Si76": [5.26, 1.36, 10.18], "Si77": [3.51, 6.12, 2.35], "Si78": [9.15, 8.89, 1.35], "Si79": [1.83, 10.48, 3.87], "Si80": [2.94, 2.93, 6.01], "Si81": [4.4, 1.12, 4.25], "Si82": [6.09, 8.05, 9.62], "Si83": [3.78, 10.1, 8.61], "Si84": [0.57, 9.61, 8.66], "Si85": [5.26, 9.67, 5.84], "Si86": [7.92, 10.36, 10.37], "Si87": [3.96, 8.17, 10.79], "Si88": [9.54, 5.86, 1.53], "Si89": [7.63, 4.78, 6.4], "Si90": [11.87, 8.76, 2.27], "Si91": [5.44, 5.73, 11.47], "Si92": [0.53, 9.64, 5.71], "Si93": [7.81, 7.39, 3.3], "Si94": [6.11, 3.98, 9.0], "Si95": [10.92, 4.71, 10.96], "Si96": [0.54, 5.82, 3.02], "Si97": [-0.7, 3.27, 1.98], "Si98": [10.08, 0.9, 9.03], "Si99": [10.47, 7.53, 4.8], "Si100": [3.39, 5.48, 9.53], "Si101": [2.67, 10.72, 10.69], "Si102": [0.36, 1.9, 10.71], "Si103": [11.21, 7.77, 11.09], "Si104": [6.72, 1.08, 3.67], "Si105": [1.36, 3.61, 8.29], "Si106": [9.04, 2.97, 4.35], "Si107": [9.17, 3.78, 8.72], "Si108": [1.47, 6.44, 0.34], "Si109": [4.63, 5.24, 6.79], "Hf110": [0.3, 2.05, 4.48]}}, "gap_in_hse06_ev": 5.61, "gap_in_r2scan_ev": 4.63, "levels": [{"charges": "+1/0", "above_valence_edge_in_hse06_ev": 0.05, "below_conduction_edge_in_hse06_ev": 5.55, "above_valence_edge_in_r2scan_ev": -0.34, "notes_on_hse06": ["Here a carrier lies mainly on the film's atoms beyond the defect's first neighbours at charge +1, in a trap that the film has anyway or that the defect made."]}, {"charges": "0/−1", "above_valence_edge_in_hse06_ev": 5.26, "below_conduction_edge_in_hse06_ev": 0.34, "above_valence_edge_in_r2scan_ev": 4.52}], "vertical_levels": [{"from_charge": "−1", "to_charge": "0", "above_valence_edge_in_hse06_ev": 3.28, "below_conduction_edge_in_hse06_ev": 2.32}], "states_in_hse06": [{"charge": "+1", "unpaired_electrons": 1, "carriers": "some trapped elsewhere in the film", "lowest_of_the_charges_tried_at_fermi_levels": "below 0.05 eV", "formation_energy_in_r2scan_ev": -0.66, "correction_included_in_hse06_ev": 0.57, "bonds_of_the_added_Hf": "O at 1.90, O at 1.93, N at 2.03, N at 2.08 Å", "atoms_with_most_spin": [{"atom": "N7", "spin": 0.51, "from_the_added_atom_angstrom": 6.6, "bonds": "Si at 1.73, Si at 1.79, Si at 1.79 Å"}, {"atom": "N8", "spin": 0.32, "from_the_added_atom_angstrom": 7.5, "bonds": "Si at 1.71, Si at 1.74, Si at 1.77 Å"}], "unpaired_electrons_tried_in_either_method": [1], "starts": {"HSE06": 3, "r²SCAN": 8}, "largest_force_ev_per_angstrom": 0.015, "relaxed_positions_of_atoms_that_moved_over_0.15_angstrom": {"N7": [4.06, 0.39, 9.6], "N8": [4.6, 8.85, 9.39], "N13": [0.68, -0.09, 4.87], "N16": [-0.33, 3.02, 0.16], "N20": [10.42, 3.23, 5.19], "O22": [7.82, 4.15, 4.91], "O23": [8.82, 4.27, 7.25], "O28": [1.96, 8.72, 4.91], "O31": [3.24, 11.15, 3.9], "O38": [3.69, 5.95, 8.0], "O40": [0.25, 2.31, 2.57], "O44": [1.04, 8.81, 7.31], "O45": [1.67, 0.99, 11.13], "O50": [1.86, 2.74, 5.02], "O55": [4.09, 1.77, 5.73], "O56": [10.8, 0.96, 10.47], "O58": [8.92, 10.76, 9.17], "O61": [1.41, 9.69, 2.59], "O62": [11.34, 10.94, 8.31], "O63": [7.38, 8.95, 10.0], "O65": [10.84, 8.68, 5.74], "Si79": [1.97, 10.12, 4.04], "Si92": [0.67, 9.24, 5.81], "Si97": [-0.81, 3.29, 1.84], "Si106": [8.92, 3.09, 4.3], "Hf110": [0.29, 1.86, 4.44]}}, {"charge": "0", "unpaired_electrons": 0, "lowest_of_the_charges_tried_at_fermi_levels": "above 0.05 eV and below 5.26 eV", "formation_energy_in_r2scan_ev": -1.0, "bonds_of_the_added_Hf": "O at 1.89, O at 1.93, N at 2.03, N at 2.08 Å", "unpaired_electrons_tried_in_either_method": [0], "starts": {"HSE06": 1, "r²SCAN": 8}, "largest_force_ev_per_angstrom": 0.042, "relaxed_positions_of_atoms_that_moved_over_0.15_angstrom": {"N13": [0.68, -0.08, 4.88], "N16": [-0.31, 3.01, 0.16], "N20": [10.43, 3.24, 5.19], "O22": [7.83, 4.14, 4.91], "O23": [8.84, 4.3, 7.25], "O28": [1.95, 8.72, 4.91], "O31": [3.24, 11.13, 3.89], "O40": [0.26, 2.3, 2.57], "O44": [1.0, 8.79, 7.31], "O50": [1.88, 2.75, 5.01], "O55": [4.08, 1.74, 5.73], "O56": [10.76, 0.98, 10.48], "O61": [1.38, 9.69, 2.6], "O62": [11.33, 10.92, 8.33], "O65": [10.83, 8.71, 5.72], "Si79": [1.97, 10.12, 4.04], "Si80": [3.09, 2.95, 6.02], "Si92": [0.66, 9.24, 5.81], "Si97": [-0.8, 3.28, 1.83], "Si106": [8.93, 3.08, 4.3], "Hf110": [0.3, 1.86, 4.45]}}, {"charge": "−1", "unpaired_electrons": 1, "carriers": "on or beside the defect", "lowest_of_the_charges_tried_at_fermi_levels": "above 5.26 eV", "formation_energy_in_r2scan_ev": 3.51, "correction_included_in_hse06_ev": 0.14, "bonds_of_the_added_Hf": "O at 1.95, O at 1.96, N at 2.05, N at 2.08 Å", "atoms_with_most_spin": [{"atom": "Hf110", "spin": 0.34}, {"atom": "Si106", "spin": 0.28, "from_the_added_atom_angstrom": 2.8, "bonds": "O at 1.69, O at 1.70, O at 1.71, N at 1.77 Å"}], "unpaired_electrons_tried_in_either_method": [1], "starts": {"HSE06": 1, "r²SCAN": 8}, "largest_force_ev_per_angstrom": 0.033, "relaxed_positions_of_atoms_that_moved_over_0.15_angstrom": {"N13": [0.76, -0.06, 4.93], "N20": [10.51, 3.45, 5.27], "O28": [1.92, 8.7, 4.86], "O31": [3.24, 11.09, 3.79], "O36": [5.28, 2.04, 3.41], "O37": [7.97, 1.61, 4.27], "O40": [0.37, 2.38, 2.62], "O44": [0.98, 8.77, 7.3], "O56": [10.74, 1.02, 10.46], "O61": [1.33, 9.73, 2.58], "O65": [10.82, 8.81, 5.67], "Si79": [1.95, 10.13, 4.02], "Si92": [0.68, 9.26, 5.81], "Hf110": [0.11, 1.83, 4.46]}}], "notes_on_the_results": {"warnings": ["HSE06 often shares a hole between two O in silica, as at five of our six sites of Al there, where spin resonance finds it on one."]}}